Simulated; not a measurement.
{"formula": "Ba2CoGe2O7", "space_group": "P-42_1m", "property": "barrier to an ion's migration", "of": {"ion": "Ba", "charge": 2, "mechanism": "interstitial", "path": "the easiest"}, "method": {"name": "HSE06 in a supercell, on paths from nudged elastic bands in the learned potential PET-OMat", "program": "The DFT code, with UPET 0.3.1 and ASE 3.30 for the paths", "known_error": "In our tests on 21 barriers of charged defects in insulators, nearly all of them vacancies, HSE06 missed the measured one by 0.16 eV on average and was too low in 17, where r²SCAN missed by 0.13 eV; none of those tests was on a magnet."}, "notes": ["The barrier is the least energy, above the lowest form of one isolated interstitial, at which the hops that were found join into an endless path. The energy to make the interstitial, its binding to other defects, and zero-point motion are left out.", "The potential's own figures and the hops' lengths come from structures that the learned potential PET-OMat relaxed and DFT didn't. The potential was trained on PBE, and has no notion of charge.", "HSE06 samples the supercell's whole zone with one special k-point.", "The search follows a limited number of forms and hops, and can miss a lower path.", "Fixed settings of the search for hops, unless a run says otherwise: BFGS relaxes the defect's forms to 0.015 eV/Å or for 150 steps, whichever comes first. Each hop is first relaxed halfway along, in up to 5 of the roomiest ways past the atoms in between. Only hops that may bear on a barrier, and a few more, get a band, by one of those ways. Another way gets one only if its middle lies below that band's top, so a lower way can be missed. A band starts with 5 to 9 images between its ends, and has springs of 1 eV/Å² and the improved tangent. FIRE moves it to 0.3 eV/Å or for 25 steps, and then, with its top image climbing and looser limits for the others, to 0.04 eV/Å or for 80 steps. A band that passes a resting place is split there. A top image that hasn't settled is then moved on its own, by BFGS. A hop is given up if its ends relax to other places, if over 0.12 eV/Å is left on its top image, or if an atom jumps over 2.2 Å between images. In a larger cell BFGS relaxes each form and saddle to 0.01 eV/Å or for 110 steps, with a saddle kept from moving along its unstable mode, or along its band if none is found. It counts as lost there if its fastest atom's distance to one of its 4 nearest neighbours changes by over 0.3 Å. Any band still running 120 minutes into the search is stopped, and so is any relaxation at 180 minutes.", "Fixed settings of the denser bands in PET-OMat: up to 12 hops that still have no saddle, and may decide the easiest path or the barrier that was asked for, get such bands from two starts, and keep the lower. Those have 7 to 35 images between their ends, whatever number the run has set, and springs of 5 eV/Å². FIRE moves them whole for up to 250 steps, and only then do their top images climb, by BFGS. They are given up 220 minutes into the search, and in this potential the search's other two limits on time are 180 minutes longer than usual.", "Fixed settings of DFT's correction of a hop: it takes up to 10 quasi-Newton steps, which start from the potential's force constants and move no atom over 0.2 Å. They end once the next is predicted to change the energy by under 0.02 eV, or 0.06 after the last that is allowed, and that change is added. A saddle whose first forces reach 0.15 eV/Å (rms) is also tested by a step off it, if any step is left. HSE06 takes its own such steps after the semilocal functional's, from that one's geometry and force constants wherever it has settled the cell.", "The remaining notes are on the crystal's structure and ground state.", "In our tests on oxides, the gap in r²SCAN with a U missed measured ones by 0.5 eV on average, and was about as often too wide as too narrow.", "r²SCAN+U can choose the wrong magnetic order, or give one to a crystal that really has none."], "caution": "Some of these results are doubtful; see the notes after them.", "structure": {"cell": {"a": 8.398, "c": 5.564}, "sites": [["Ba", "4e", 0.1653, 0.6653, 0.4923], ["Co", "2a", 0, 0, 0], ["Ge", "4e", 0.3592, 0.8592, 0.0397], ["O", "2c", 0, 0.5, 0.8411], ["O", "4e", 0.3616, 0.8616, 0.7297], ["O", "8f", 0.0795, 0.1843, 0.8123]], "relaxed_in": "r²SCAN+U (U = 2.3 eV on Co)", "starting_structure": "a measured one from the Crystallography Open Database"}, "values": {"barrier_eV": 0.77, "path_crosses_the_crystal": "along ⟨110⟩, or along a like direction in a separate row", "hops_calculated_in_DFT": [{"between": "two like interstitial sites", "atoms_move_by_Å": [3.36, 2.99], "saddle_above_the_lowest_form_eV": 0.77}, {"between": "two like interstitial sites", "atoms_move_by_Å": [2.94, 2.94], "saddle_above_the_lowest_form_eV": 0.77}, {"between": "two like interstitial sites", "atoms_move_by_Å": [2.99, 2.94], "saddle_above_the_lowest_form_eV": 0.77}], "neighbours_of_the_ion_that_moves_farthest": {"at_the_limiting_saddle": "4 O at 2.45 to 2.70 Å, 1 more O at 3.17 Å and 2 Co at 3.20 to 3.32 Å", "nearest_other_atom_there": "O at 3.22 Å", "nearest_O_there_had_they_not_moved": "2.04 to 2.86 Å", "nearest_O_when_it_is_on_its_lattice_site": "8 at 2.68 to 3.00 Å"}, "by_the_learned_potential_alone": {"barrier_without_size_correction_eV": 0.62, "energies_along_the_limiting_hop_without_size_correction_eV": [0.06, 0.23, 0.47, 0.62, 0.41, 0.2, 0.05], "limiting_hop_bows_by_Å": 0.1}}, "ground_state": {"method": "r²SCAN+U", "program": "dft", "energy_above_hull_meV_per_atom": 0, "magnetic_order": "antiferromagnetic"}, "notes_on_the_results": {"notes": ["The supercell has 48 atoms and repeats every 10.1 Å, with the crystal's lattice held. The interstitial is made by adding Ba²⁺, against a uniform background charge, so no polaron goes with it. The lattice is r²SCAN+U's, and HSE06's own could give another barrier. The potential has no notion of charge, so its own energies may be those of another charge.", "As the potential relaxes it in this supercell, without DFT, the interstitial is at (0.01, 0.03, 0.57), with 4 O at 2.44 to 2.68 Å, 3 more O at 3.17 Å, 2 Co at 3.31 to 3.39 Å and 4 Ba at 3.49 to 3.78 Å.", "As the potential relaxes it, the interstitial has equivalent places 0.6 Å apart, which the search counts as one. No saddle was sought for the step between them, so if the path needs that step, the barrier may be higher.", "The barrier isn't corrected for the strain between the defect and its periodic copies, which is often worth 0.1 eV. The potential's correction, from a cell of 288 atoms (16.8 Å), wasn't applied, since not every form and saddle could be followed into that cell. By a sum over point charges, the charge's interaction with its copies makes the barrier too high by about 0.8 eV divided by the static permittivity, which wasn't calculated.", "For comparison, r²SCAN+U by the DFT code puts the limiting saddle 0.74 eV above the same form of the interstitial, in the same supercell, where HSE06 has 0.77.", "The supercell's net moment is 0.0 μB with the interstitial at rest, and 0.0 at the saddle. Each was started from one pattern of spins, and other states of the spins or orbitals, which weren't searched, could shift the barrier.", "On the interstitial as r²SCAN+U had relaxed it, HSE06 found forces of 0.14 eV/Å (rms), and took 1 step, which moved atoms by up to 0.06 Å. On the saddle as r²SCAN+U had relaxed it, HSE06 found forces of 0.09 eV/Å (rms), and took 1 step, which moved atoms by up to 0.04 Å.", "Of 10 candidate hops, the potential has a finished band for 8. With no correction for the cell's size, it has the limiting hop's top at 0.62 eV. The lowest hops that this calculation left to the potential are one of 5.56 Å along c, with its top at 2.79 eV; one in which 2 atoms move together, by 5.49 and 2.99 Å, at 3.36 eV; one in which 2 atoms move together, by 5.82 and 2.94 Å, at 3.42 eV. Those with no finished band include one of 0.87 Å, whose roughly relaxed middle lies at 0.07 eV.", "To the potential this lattice is squeezed, with a mean pressure of 2.6 GPa, which can shift its own values. PET-OMat learned the oxides and fluorides of Co with a Hubbard U. PET-OMat takes no spins as input, and learned mostly from parallel ones.", "In the supercell the potential has 0.62 eV for the saddle that limits its own easiest path, and on the same structures, with no atom moved, a second potential, MACE-MPA-0, has 0.42 eV."]}, "run_times": {"this_property": ["HSE06 single point, 10 runs (spin-polarised): from 29 s (24 atoms, 8 k-points) to 80 s (49 atoms, 1 k-point, charged cell) on 16 vCPUs (AMD EPYC), summing to 10 min.", "r²SCAN+U single point, 19 runs (spin-polarised): from 21 s (24 atoms, 8 k-points) to 3.1 min (49 atoms, 1 k-point, charged cell) on 4 vCPUs (AMD EPYC), summing to 15 min.", "The learned potential PET-OMat, relaxations and nudged elastic bands for an interstitial's hops, then single points of the smaller cell in MACE-MPA-0 (49 atoms, at least 8 paths, minima and saddles relaxed again with 289 atoms): 26 min on 16 vCPUs (AMD EPYC).", "The learned potential PET-OMat, finite-difference Hessian to precondition DFT's steps, 4 runs (49 atoms): 30 to 34 s each on 4 vCPUs (AMD EPYC), summing to 2.1 min.", "Together these used 11 vCPU-hours."]}}